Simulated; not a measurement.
{"material": "amorphous As₃₁Ge₃₁S₃₈", "nominal_atomic_percent": {"As": 31.0, "Ge": 31.0, "S": 38.0}, "how_its_cells_were_made": "A learned potential (a NEP) cooled 6 melts of about 100 atoms (starting temperature 1200 K) at 0.7 K/ps, under 0.3 GPa, and another, PET-MAD, annealed them. VASP, in r²SCAN+rVV10 without spin, then relaxed each glass's atoms and volume at 0 K. The melts were cooled under a load, which was chosen to bring six trial glasses near their measured densities. So fast a quench leaves more disorder than a real glass has, and the composition may really crystallise or unmix.", "cell": "Number 1 of 6. One cell's values scatter about the glass's.", "atoms_in_the_cell": {"As": 30, "Ge": 30, "S": 37}, "structure": {"method": "A learned potential's quench, last relaxed in r²SCAN+rVV10 by our DFT code.", "cubic_cell_side_angstrom": 13.387, "positions_angstrom": {"As": [[9.71, 0.71, 1.66], [10.31, 13.23, 3.85], [6.31, 5.93, 5.69], [8.03, 6.22, 2.67], [0.15, 9.91, 7.8], [3.16, 1.07, 7.0], [4.15, 0.37, 1.92], [13.23, 11.51, 9.73], [10.75, 3.46, 6.28], [4.79, 6.75, 7.44], [8.06, 2.92, 12.99], [11.81, 3.65, 0.31], [9.09, 12.79, 11.0], [4.19, 8.04, 2.9], [12.65, 4.93, 10.09], [1.91, 6.93, 9.74], [2.79, 7.63, 6.26], [10.37, 2.36, 12.18], [8.37, 2.72, 2.05], [7.83, 12.56, 1.2], [7.75, 8.72, 2.61], [2.24, 9.2, 8.9], [11.59, 11.6, 0.33], [2.63, 6.53, 4.08], [1.82, 10.42, 11.01], [6.11, 2.98, 7.85], [13.18, 7.16, 10.99], [0.2, 3.52, 11.93], [7.87, 2.49, 9.57], [9.6, 9.58, 3.92]], "Ge": [[6.4, 9.0, 12.51], [12.06, 8.55, 9.23], [3.43, 10.38, 3.21], [0.64, 9.29, 1.93], [12.28, 1.31, 3.79], [7.37, 11.57, 9.78], [5.3, 9.24, 8.24], [4.65, 12.09, 5.52], [1.81, 2.85, 8.0], [6.0, 2.06, 2.55], [11.96, 6.21, 6.79], [10.94, 7.54, 3.71], [7.52, 0.56, 12.57], [9.95, 5.5, 1.05], [4.67, 6.49, 12.18], [13.29, 2.13, 1.63], [11.09, 11.18, 2.71], [4.72, 4.67, 9.05], [8.86, 0.96, 7.81], [9.24, 11.29, 12.97], [4.41, 4.79, 4.4], [1.98, 4.29, 0.08], [5.21, 11.93, 11.09], [8.5, 10.32, 6.88], [1.01, 6.39, 7.5], [12.17, 1.55, 7.12], [6.17, 8.07, 4.37], [3.96, 2.36, 5.03], [10.35, 4.52, 10.96], [1.94, 1.4, 11.91]], "S": [[9.08, 4.31, 9.05], [6.17, 7.14, 0.31], [7.73, 9.45, 9.06], [11.51, 7.1, 1.61], [10.47, 7.53, 8.09], [9.43, 6.04, 4.42], [9.57, 6.18, 12.21], [0.16, 0.7, 5.57], [2.29, 10.95, 1.46], [6.23, 9.84, 5.95], [5.72, 4.91, 11.04], [6.05, 1.62, 4.74], [2.78, 3.76, 9.78], [5.44, 0.66, 11.75], [1.37, 4.35, 6.46], [12.76, 9.77, 13.37], [10.83, 13.34, 8.0], [7.39, 12.53, 7.65], [4.87, 8.37, 10.92], [11.33, 10.42, 10.31], [5.21, 11.86, 3.16], [3.17, 12.08, 10.16], [0.03, 1.84, 8.94], [3.51, 2.77, 13.09], [8.85, 2.14, 5.92], [11.57, 3.4, 4.2], [4.85, 1.22, 8.47], [1.12, 4.03, 2.13], [12.66, 7.61, 5.08], [13.03, 10.68, 3.57], [2.7, 6.43, 13.23], [5.43, 10.92, 13.12], [0.8, 0.55, 0.39], [2.77, 1.17, 3.44], [5.1, 4.18, 2.34], [2.67, 10.98, 5.23], [8.62, 9.2, 12.41]]}}, "density": {"method": "The volume that VASP's r²SCAN+rVV10 gave after the learned potential's quench.", "known_error": "It was about 4% under the measured density in 32 chalcogenide glasses and films.", "g_per_cm3": 3.88}, "thermal_conductivity": {"method": "Calculated by the harmonic theory of Allen and Feldman, in r²SCAN+rVV10 without spin, by our plane-wave PAW DFT code. That relaxed the cell's atoms again at its volume, to 0.003 eV/Å, and found its force constants by perturbation theory, at 300 eV and Γ. They were interpolated to 4×4×4 wavevectors, with the long-ranged forces of the Born charges. A mode's diffusivity sums its couplings to the others by the heat flux, and we gave that sum's delta function a Gaussian's standard deviation of 0.57 meV, which is four spacings of the lower half of the modes. The modes have Bose–Einstein statistics, and the structure is frozen at every temperature. Anharmonicity, the long free paths of sound waves, any electrons' heat and a film's interfaces are left out.", "known_error": "It usually reads low, and it failed its check on changes. For about 35 chalcogenide glasses and films at room temperature, it gave a median of about 0.75 of the measured value, and 0.6 to 1.15 for eight in ten. Most bulk selenides read about 0.7, as did Ge₂Sb₂Te₅, the best-measured film, while one laboratory's films and two Te-rich glasses mostly read high. It followed the changes among bulk Ge–Ga–Se glasses, but among like tellurides it did worse than assuming none. Other temperatures are unchecked, and many such glasses soften or crystallise below 600 K.", "at_300_k_w_per_m_k": 0.215, "along_x_y_and_z_at_300_k_w_per_m_k": [0.24, 0.221, 0.184], "by_temperature_w_per_m_k": {"100 K": 0.183, "150 K": 0.201, "200 K": 0.209, "250 K": 0.213, "300 K": 0.215, "400 K": 0.218, "500 K": 0.219, "600 K": 0.22}}, "dielectric_response": {"method": "Perturbation theory in r²SCAN+rVV10 by our DFT code, on one shifted k-point, with the ions' part from the harmonic modes at Γ. One soft mode can dominate that part in a cell.", "known_error": "These weren't checked against measurements, and defect levels in a quenched cell's gap can inflate them. In 99 chalcogenide cells the electronic constant was a median 6% above that of a method in VASP, and the static one 9%. In this cell, the program warned that the k-points may be too few for this response.", "electronic_dielectric_constant": 10.4, "static_dielectric_constant": 16.7, "mean_born_charges_e": {"As": 0.08, "Ge": 2.17, "S": -1.82}}, "run_times": ["r²SCAN+rVV10 relaxation, perturbation theory with a field and Allen–Feldman sums in our DFT code (97 atoms): 621 s on 16 vCPUs (AMD EPYC)."]}